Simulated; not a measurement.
{"formula": "Tl6SeI4", "space_group": "P4/mnc", "property": "an insulator's quasiparticle gap, with spin–orbit coupling", "method": {"name": "G₀W₀ with spin–orbit coupling, starting from the crystal as relaxed in r²SCAN+rVV10", "program": "dft", "run_in": "G₀W₀ with spin–orbit coupling", "as_run": ["G₀W₀ from r²SCAN, by the DFT code, on the structure that r²SCAN+rVV10 relaxed in the DFT code, with the screening's full dependence on frequency and without phonons. Each band edge is then moved as spin–orbit coupling moves it in r²SCAN."], "by_quantity": ["band gap, least direct gap: G₀W₀ from r²SCAN, plus r²SCAN's shift by spin–orbit coupling"], "in_general": "One step of many-body perturbation theory corrects the band edges, usually r²SCAN's. With elements beyond Ni, each then moves as spin–orbit coupling moves it in r²SCAN. Excitons and phonons are left out. On 23 heavy-atom crystals it missed measured gaps by 0.2 eV on average and 0.9 at worst, mostly too wide. Beyond those, CsF's was 0.8 too narrow. Copper's filled d levels make gaps about 1 eV too narrow, probably partly because our basis is incomplete. The DFT code calculates the quasiparticle levels, and r²SCAN's with and without the coupling. Our own scripts extrapolate the first in plane waves and k-points, interpolate them onto the crystal's denser bands, and add the coupling's effect.", "caveats": ["No parameter was fitted to measurement, but r²SCAN is G₀W₀'s usual start here because it came nearest to measured gaps in tests, which may have included this crystal."]}, "notes": ["G₀W₀ from r²SCAN, by the DFT code, on the structure that r²SCAN+rVV10 relaxed in the DFT code, with the screening's full dependence on frequency and without phonons. Each band edge is then moved as spin–orbit coupling moves it in r²SCAN."], "structure": {"cell": {"a": 9.126, "c": 9.696}, "sites": [["Tl", "4e", 0, 0, 0.3064], ["Tl", "8h", 0.1106, 0.3181, 0], ["Se", "2a", 0, 0, 0], ["I", "8g", 0.1632, 0.6632, 0.25]], "relaxed_in": "r²SCAN+rVV10", "starting_structure": "a measured one from the Crystallography Open Database"}, "values": {"band_gap_by_G₀W₀_plus_r²SCAN's_shift_by_spin–orbit_coupling_in_eV": 2.23, "least_direct_gap_by_G₀W₀_plus_r²SCAN's_shift_by_spin–orbit_coupling_in_eV": 2.23, "excess_of_the_least_direct_gap_over_the_band_gap_by_G₀W₀_plus_r²SCAN's_shift_by_spin–orbit_coupling_in_eV": 0}, "notes_on_the_results": {"notes": ["Band gap in G₀W₀, with spin–orbit coupling: 2.23 eV, direct, at Γ. Without the coupling the band gap is 2.48 eV. The steps and the error that follow are of that gap.", "In r²SCAN without rVV10, G₀W₀'s two edge states lie 1.73 eV apart. With bare exact exchange in place of r²SCAN's exchange and correlation they would lie 6.4 eV apart, so screening takes back 3.9 eV. The quasiparticles' weights Z are 0.78 at the top and 0.80 at the bottom.", "Convergence: 8 k-points, with the screening and the empty bands cut off at 100 eV, give an unconverged 2.22 eV. Extrapolating the mesh, from 4 and 8 points, changes that by +0.02 eV. Extrapolating the basis, by runs with harder PAW files and cutoffs of up to 260 eV on a coarser mesh, and by a remainder that is fitted to higher cutoffs in small cells, changes it by +0.23 eV. The numerical error is about ±0.06 eV, mostly from the basis."], "on_the_method": {"caveats": ["The numerical error is about ±0.06 eV, mostly from the basis."], "uncertainty_of_the_calculation": {"band gap": "0.06 eV"}}}, "run_times": {"this_calculation": ["G₀W₀@r²SCAN quasiparticle energies with their ground state, 3 runs (22 atoms): from 46 s (4 k-points, 1,996 bands, 100 eV screening cutoff) to 83 s (1 k-point, 4,097 bands, 165 eV screening cutoff) on 16 vCPUs (AMD EPYC), summing to 3.3 min.", "G₀W₀@r²SCAN quasiparticle energies with their ground state, 2 runs (22 atoms, 1 k-point): 33 s (1,996 bands, 100 eV screening cutoff) and 63 s (2,183 bands, 105 eV screening cutoff) on 4 vCPUs (AMD EPYC).", "G₀W₀@r²SCAN quasiparticle energies with their ground state (22 atoms, 1 k-point, 7,898 bands, 260 eV screening cutoff): 1.9 min on 60 vCPUs (AMD EPYC).", "r²SCAN+rVV10 single point with band energies (22 atoms, 3×3×3 k-mesh, bands at 1 k-point): 21 s on 4 vCPUs (AMD EPYC).", "r²SCAN single point, 2 runs (22 atoms): 13 s (3×3×3 k-mesh) and 25 s (54 k-points) on 4 vCPUs (AMD EPYC).", "r²SCAN single point with band energies (22 atoms, 3×3×3 k-mesh, bands at 52 k-points): 26 s on 16 vCPUs (AMD EPYC).", "r²SCAN single point with band energies (22 atoms, 3×3×3 k-mesh, bands at 5 k-points): 17 s on 4 vCPUs (AMD EPYC).", "r²SCAN+SOC single point with band energies (22 atoms, 3×3×3 k-mesh, with a search for the band edges over many further k-points): 34 s on 16 vCPUs (AMD EPYC).", "Together these used 3.2 vCPU-hours."]}}